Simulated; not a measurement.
{"formula": "Lu3Ga5O12", "space_group": "Ia-3d", "property": "electronic permittivity and Born charges", "method": {"name": "HSE06 perturbation theory, with the ions held, on the structure from r²SCAN", "program": "dft", "known_error": "In our tests of HSE06 on 19 crystals without moments, the electronic permittivity was typically 2% from the measured one, and at worst 35% too low."}, "notes": ["The indices and the reflectance, at normal incidence, hold well below the gap and above the vibrations, and the polarisability is by Clausius and Mossotti's relation.", "Tensors have x along a and y in the plane of a and b, and a Born tensor is that of the atom at its site's listed position, with a row for each direction of the field. An element's sites are numbered in the structure's order.", "The structure's stability wasn't tested in HSE06.", "The remaining notes are on the crystal's structure and ground state.", "The gap in r²SCAN is typically 20 to 30% too narrow, by our tests."], "structure": {"cell": {"a": 12.172}, "sites": [["Lu", "24c", 0.125, 0, 0.25], ["Ga", "16a", 0, 0, 0], ["Ga", "24d", 0.375, 0, 0.25], ["O", "96h", 0.0266, 0.0569, 0.6505]], "relaxed_in": "r²SCAN", "starting_structure": "a calculated one from the Materials Project"}, "values": {"electronic_permittivity": 3.68, "refractive_index": 1.92, "principal_refractive_indices": [1.919, 1.919, 1.919], "birefringence": 0.0, "reflectance_below_the_gap": 0.099, "electronic_polarisability_Å3_per_formula_unit": 25.4, "electronic_permittivity_tensor": [[3.68, 0, 0], [0, 3.68, 0], [0, 0, 3.68]], "born_charges_e": [{"site": "Lu", "mean": 3.73, "tensor": [[3.75, 0, 0], [0, 3.71, -0.08], [0, -0.08, 3.71]]}, {"site": "Ga1", "mean": 3.33, "tensor": [[3.33, 0.02, 0.21], [0.21, 3.33, 0.02], [0.02, 0.21, 3.33]]}, {"site": "Ga2", "mean": 2.78, "tensor": [[3.13, 0, 0], [0, 2.61, -0.07], [0, 0.07, 2.61]]}, {"site": "O", "mean": -2.18, "tensor": [[-2.1, 0, -0.12], [0.08, -2.08, 0.18], [-0.16, 0.15, -2.36]]}]}, "ground_state": {"method": "r²SCAN", "program": "dft", "energy_above_hull_meV_per_atom": 0, "magnetic_order": "none"}, "run_times": {"this_property": ["HSE06 single point (80 atoms, 2×2×2 k-mesh): 84 s on 16 vCPUs (AMD EPYC).", "HSE06 DFPT permittivity and Born charges with their ground state (80 atoms, 2×2×2 k-mesh): 19 min on 32 vCPUs (AMD EPYC).", "Together these used 11 vCPU-hours."]}}